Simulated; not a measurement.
{"formula": "MgSe", "space_group": "R3m", "property": "relaxed structure and formation energy", "method": {"name": "r²SCAN+rVV10", "program": "our DFT code", "known_error": "On compounds with a large volume per atom in our tests, it missed measured formation enthalpies by 0.06 eV per atom and volumes by 1.7% on average. Its competing phases and elements may have used one too. Put on one zero, their energies agreed within 0.13 meV per atom in nine of ten, but about one magnetic run in fifty ended in another state."}, "notes": ["A learned potential took the relaxation's first steps, and DFT finished it. No distortion of lower symmetry was looked for, except any that an order of spins or orbitals brings, so the crystal may be unstable against one.", "The hull is built from a list of measured and predicted phases of these elements, in the same method. Most of those were relaxed by a learned potential and then loosely by DFT, which in a few left the potential's cell as it was.", "A label such as Mg1 counts that element's sites, in the structure's order.", "The formation energy is relative to hcp Mg and trigonal Se.", "The gap in r²SCAN+rVV10 is typically 20 to 30% too narrow, by our tests."], "structure": {"cell": {"a": 4.202, "c": 30.66}, "sites": [["Mg", "3a", 0, 0, 0], ["Mg", "3a", 0, 0, 0.2218], ["Mg", "3a", 0, 0, 0.4443], ["Se", "3a", 0, 0, 0.0838], ["Se", "3a", 0, 0, 0.3058], ["Se", "3a", 0, 0, 0.5281]], "relaxed_in": "r²SCAN+rVV10", "before_relaxation": {"source": "a calculated one from the Alexandria database", "space_group": "R3m", "cell": {"a": 4.253, "c": 30.992}, "sites": [["Mg", "3a", 0, 0, 0], ["Mg", "3a", 0, 0, 0.2219], ["Mg", "3a", 0, 0, 0.4443], ["Se", "3a", 0, 0, 0.0839], ["Se", "3a", 0, 0, 0.3058], ["Se", "3a", 0, 0, 0.5282]]}}, "values": {"formation_energy_eV_per_atom": -1.453, "energy_above_hull_meV_per_atom": 20, "cohesive_energy_eV_per_atom": 3.71, "band_gap_eV": 3.33, "gap_is_direct": true, "least_direct_gap_eV": 3.33, "density_g_per_cm3": 3.29, "volume_Å3_per_atom": 26.04, "magnetic_order": "none", "dimensions_of_bonding": 3, "is_polar": true, "nearest_neighbours_Å": {"Mg–Se": 2.56}, "neighbours": {"Mg1": "4 Se at 2.57 Å [MgSe₄ tetrahedron]", "Mg2": "4 Se (3 at 2.56 and 1 at 2.57 Å) [MgSe₄ tetrahedron]", "Mg3": "4 Se at 2.57 Å [MgSe₄ tetrahedron]", "Se1": "4 Mg at 2.57 Å", "Se2": "4 Mg at 2.57 Å", "Se3": "4 Mg (3 at 2.56 and 1 at 2.57 Å)"}, "lowest_mixture_of_other_formulas": [{"formula": "MgSe2", "space_group": "Pa-3", "share_of_atoms": 0.75, "formation_energy_eV_per_atom": -1.004, "structure_is_from": "the Materials Project"}, {"formula": "Mg", "share_of_atoms": 0.25}], "energy_above_that_mixture_meV_per_atom": -700}, "measured": ["Measured on MgSe (zinc blende, F-43m): band gap 4.05 eV (300 K).", "Measured on MgSe (zincblende, F-43m): band gap 4.0 eV.", "Measured on MgSe (phase not stated): cohesive energy 662 kJ/mol (heats of formation).", "Measured on MgSe (phase not stated): cohesive energy 662 kJ/mol, or 3.43 eV per atom (heats of formation).", "Measured on MgSe (phase not stated): cohesive energy 3.43 eV per atom (heats of formation).", "Measured on MgSe (phase not stated): density 4.21 g/cm³.", "Measured on MgSe (cubic): density 4.2 g/cm³.", "Measured on MgSe (NaCl type (B1), Fm-3m): formation enthalpy -272 kJ/mol (298 K).", "Measured on MgSe (phase not stated): formation enthalpy -65.2 kcal/mol (298 K).", "Measured on MgSe (phase not stated): formation enthalpy -272.9 kJ/mol, or -1.414 eV/atom."], "repeats": [{"of": "relaxation and ground state", "report": ["VASP relaxed MgSe again in r²SCAN+rVV10, from our DFT code's structure but with its own starting spins, with VASP's own PAW files and energies of the elements. Our DFT code's values are in brackets.", "It has space group R3m, with a = 4.198 Å (4.202 Å), c = 30.626 Å (30.660 Å), and no atom shifted by more than 0.001 Å within the cell.", "Formation energy: −1.456 eV per atom (−1.453).", "Volume: 25.97 Å³ per atom (26.04).", "Gap: 3.32 eV (3.33)."], "run_times": {"this_calculation": ["The learned potential PET-OMat, finite-difference Hessian to precondition DFT's relaxation (6 atoms): 7 s on 4 vCPUs (Intel Xeon)."]}}], "notes_on_the_results": {"notes": ["The crystal lies 20 meV per atom above another structure of this formula, a measured one (COD 9008673) in space group Fm-3m. That structure has a formation energy of −1.473 eV per atom and 20.2 Å³ per atom, and is listed with 2 atoms in its primitive cell. On its own mesh of k-points, that structure's gap is 2.5 eV in r²SCAN+rVV10.", "No moments survive from a start with parallel spins.", "The band gap is direct, at Γ."]}, "run_times": {"relaxation_and_ground_state": ["The learned potential PET-MAD, first guess at the structure, which DFT may not use (6 atoms): 12 s on 4 vCPUs (Intel Xeon).", "Our DFT code, r²SCAN+rVV10 single point, 2 runs (6 atoms): 8 s (64 k-points, spin-polarised) and 8 s (338 k-points) on 4 vCPUs (AMD EPYC).", "Our DFT code, r²SCAN+rVV10 relaxation (6 atoms, 64 k-points, 4 steps): 10 s on 4 vCPUs (AMD EPYC).", "Our DFT code, r²SCAN+rVV10 single point with band energies, 2 runs (6 atoms, 100 k-points): 6 s (bands at 3 k-points) and 10 s (bands at 59 k-points) on 4 vCPUs (AMD EPYC).", "Together these used 3.6 vCPU-minutes."]}}